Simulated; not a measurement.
{"material": "Fm-3m Al(111) on I4/mcm Ta₂Ni(110)", "family": "joints between two conductors", "design": {"substrate": "Ta2Ni", "film": "Al", "fit": 1}, "method": "One abrupt interface between two stoichiometric slabs in vacuum, at 0 K, with the film strained to the substrate. Indices are on the axes of each space group's standard setting. Each crystal was relaxed beforehand in r²SCAN+rVV10 in VASP. The learned potential PET-MAD ranked its faces and endings, and with D3 chose the arrangement, and but for magnetic metals and some other magnets set the film's thinning and inner displacements and each slab's far face, which DFT holds as they are. r²SCAN+rVV10 in our DFT code (PAW, 480 eV, dipole correction) relaxed up to 6 Å on each side of the interface, and the same atoms of each slab alone, for up to three pairs of endings. The values are those of the pair with the highest work of separation less the cost of its two cuts, which is the potential's less what the bare slabs gain in DFT.", "check_against_measurements": {"summary": "The works were compared with published values for 30 pairs. The 6 pairs of solid elements, whose values rest on estimated surface energies, were 0.27 J/m² off (root mean square), but the 24 of a metal on a carbide, nitride or boride, mostly measured as liquid drops and then raised by 28% (the median by which the solid metals' calculated surface energies exceed their liquids' measured surface tensions), were 1.3 J/m² too high on average, and their differences hardly beat predicting none (1.15 against 1.26 J/m²). The work functions of 41 faces, nearly all of elements, were 0.31 eV off, and 0.11 eV too low on average. Works between other compounds, and the distance, are unchecked. About a fifth of the library was added after this comparison: most of its magnets, ordered alloys and semimetals, every crystal of over 24 atoms, and those with Pr, Nd or a noble gas.", "properties": {"work of separation": {"bar": "missed, with an error in a change of 1.18 J/m², against a bar of 0.45 and 1.44 for predicting no change", "least_change_taken_as_resolved": "1.45 J/m²"}, "contact potential": {"bar": "missed, with an error in a change of 0.41 eV, against a bar of 0.30 and 0.82 for predicting no change", "least_change_taken_as_resolved": "0.45 eV"}}}, "warnings": ["Nothing tests whether the two crystals would react, or whether this interface could be grown. Other faces, endings or oxygen contents can give very different values."], "caution": "Some of these results are doubtful; see the notes after them.", "substrate": {"formula": "Ta2Ni", "space_group": "I4/mcm", "lattice_lengths_A": [6.167, 6.167, 4.831], "face": "(110)", "cells_in_the_ending": 1, "outer_planes_before_relaxing": "Ni₂, Ta at 0.8 Å, Ta₂ at 2.2 Å", "bare_work_function_eV": 4.36}, "film": {"formula": "Al", "space_group": "Fm-3m", "lattice_lengths_A": [3.978, 3.978, 3.978], "face": "(111)", "cells_in_the_ending": 1, "outer_planes_before_relaxing": "Al, Al at 2.3 Å", "note": "The lattice lengths are the unstrained crystal's, and the bare levels the strained film's.", "bare_work_function_eV": 4.12}, "fit": "3 cells of Al(111) on 1 of Ta₂Ni(110), with [11-2] along [001], in 21.1 Å² and 36 atoms; the film is strained by +3.4% and −0.8% in the plane and −0.8% along its normal", "values": {"work_of_separation_J_per_m2": 5.09, "shortest_distance_across_A": 2.36, "contact_potential_eV": -0.24}, "standard_errors": {}, "definitions": {"work_of_separation_J_per_m2": "The energy to part the interface into two relaxed slabs, with the film still strained.", "shortest_distance_across_A": "The shortest distance between an atom of the substrate and one of the film.", "contact_potential_eV": "The film's work function less the substrate's, on the bare faces that join."}, "search": ["the learned potential PET-MAD, with D3's dispersion, relaxed 30 placings of 3 pairs of endings, and has a work of separation of 5.13 J/m² for this one", "Ta₂Ni ends, before relaxing and in one cell of its face, in Ni₂, Ta at 0.8 Å, Ta₂ at 2.2 Å"], "other_endings": ["in the same DFT with Ta₂Ni ending in Ta₂, Ta at 1.4 Å, Ni₂ at 2.2 Å, Ta at 3.0 Å, which ranks 0.67 J/m² behind: contact potential +0.16 eV and work of separation 4.25 J/m² (its joined cell's furthest atom, of Ta, moved 0.19 Å)", "in the same DFT with Ta₂Ni ending in Ta, Ni₂ at 0.8 Å, Ta at 1.6 Å, Ta₂ at 3.0 Å, which ranks 1.50 J/m² behind: contact potential +0.11 eV and work of separation 3.41 J/m² (its joined cell's furthest atom, of Al, moved 0.61 Å)"], "bonding": "shortest distance across 2.36 Å (Al–Ni, the film's atom first); contacts within 1.17 times their covalent radii and 0.7 Å of both atoms' shortest: Al–Ni 38.0 per nm² at 2.36–2.53 Å, Al–Ta 28.5 per nm² at 2.73–3.04 Å", "structure": {"cell_A": [[4.831, 0.0, 0.0], [2.416, 4.36, 0.0], [0.0, 0.0, 38.4]], "symbols": "Ta Ta Ta Ta Ni Ni Ta Ta Ta Ta Ni Ni Ta Ta Ta Ta Ni Ni Al Al Al Al Al Al Al Al Al Al Al Al Al Al Al Al Al Al", "substrate_atoms": 18, "positions_from_the_learned_potential_A": [[4.83, 2.18, 6.59], [2.42, 3.59, 7.72], [2.42, 0.77, 7.72], [4.83, 2.18, 9.14], [1.21, 0.0, 9.88], [6.04, 4.36, 9.88], [2.42, 2.18, 10.72], [4.83, 3.57, 12.07], [4.83, 0.79, 12.07], [2.42, 2.18, 13.45], [6.04, 4.36, 14.23], [3.62, 4.36, 14.23], [4.83, 2.18, 15.01], [2.41, 3.58, 16.38], [2.41, 0.78, 16.38], [4.82, 2.18, 17.72], [1.2, 0.0, 18.64], [3.62, 0.0, 18.64], [5.72, 2.18, 31.81], [1.68, 0.73, 29.51], [2.45, 2.19, 27.24], [5.68, 2.19, 24.96], [1.64, 0.74, 22.69], [2.41, 2.18, 19.01], [3.31, 0.72, 31.81], [6.51, 3.64, 29.51], [4.87, 0.73, 27.24], [3.26, 0.73, 24.96], [6.47, 3.62, 22.69], [4.82, 0.8, 20.49], [3.31, 3.63, 31.81], [4.1, 2.18, 29.51], [4.87, 3.64, 27.24], [3.26, 3.64, 24.96], [4.02, 2.18, 22.68], [4.82, 3.56, 20.49]], "relaxed_positions_A": [[4.83, 2.18, 6.59], [2.42, 3.59, 7.72], [2.42, 0.77, 7.72], [4.83, 2.18, 9.14], [1.21, 0.0, 9.88], [6.04, 4.36, 9.88], [2.42, 2.18, 10.72], [4.83, 3.57, 12.07], [4.83, 0.79, 12.07], [2.42, 2.18, 13.45], [6.04, 4.36, 14.25], [3.62, 4.36, 14.25], [4.83, 2.18, 15.04], [2.41, 3.58, 16.42], [2.41, 0.79, 16.42], [4.82, 2.18, 17.79], [1.2, 0.0, 18.64], [3.62, -0.0, 18.64], [5.77, 2.19, 31.9], [1.73, 0.74, 29.59], [2.5, 2.2, 27.32], [5.72, 2.2, 25.04], [1.67, 0.73, 22.73], [2.4, 2.18, 19.05], [3.35, 0.74, 31.9], [6.56, 3.65, 29.59], [4.92, 0.74, 27.32], [3.31, 0.74, 25.04], [6.52, 3.62, 22.72], [4.83, 0.81, 20.51], [3.35, 3.64, 31.9], [4.14, 2.19, 29.59], [4.92, 3.65, 27.32], [3.31, 3.65, 25.04], [4.08, 2.19, 22.74], [4.81, 3.55, 20.5]], "largest_force_eV_per_A": 0.01}, "notes_on_the_results": {"warnings": ["The joined cell has rearranged, moving an atom of Al in Al by 1.4 Å, and another search could end elsewhere."]}, "run_times": ["structure search with the learned potential PET-MAD and D3 (36 atoms): 111 s on 16 vCPUs (Intel Xeon).", "r²SCAN+rVV10 relaxation of a slab in our DFT code, 7 runs (18 to 36 atoms): 16 to 158 s each on 16 vCPUs (AMD EPYC).", "r²SCAN+rVV10 single point of a slab in our DFT code, 7 runs (18 to 36 atoms): 14 to 88 s each on 16 vCPUs (AMD EPYC, Intel Xeon)."]}